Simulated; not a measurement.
{"formula": "Ba3TeO6", "space_group": "P2_1/c", "property": "elastic stiffness", "method": {"name": "r²SCAN, from the stresses under strains of about 1% with the atoms relaxed, at 0 K", "program": "dft", "known_error": "In our tests of r²SCAN on semiconductors and insulators without moments, the bulk modulus was typically 6% from the measured one (167 crystals), and the shear modulus 4%, mostly too high (57)."}, "notes": ["The constants are the independent ones, in Voigt's notation, with x along a and y in the plane of a and b.", "The first three moduli are a polycrystal's, as Hill's means of Reuss's and Voigt's bounds, and they give the sound speeds and the Debye temperature. The hydrostatic bulk modulus is a single crystal's, in the limit of zero pressure. The minimum conductivity is Cahill's estimate of what vibrations alone would carry in the same solid fully disordered, at high temperature, and isn't the crystal's.", "An elastically stable crystal can still have unstable vibrations.", "The values leave out spin–orbit coupling.", "The remaining notes are on the crystal's structure and ground state.", "The gap in r²SCAN is typically 20 to 30% too narrow, by our tests."], "caution": "Some of these results are doubtful; see the notes after them.", "structure": {"cell": {"a": 6.24, "b": 6.228, "c": 10.688, "beta": 124.61}, "sites": [["Ba", "2a", 0, 0, 0], ["Ba", "4e", 0.261, 0.0271, 0.7519], ["Te", "2d", 0.5, 0, 0.5], ["O", "4e", 0.2069, 0.0246, 0.2887], ["O", "4e", 0.3008, 0.69, 0.0411], ["O", "4e", 0.3692, 0.2454, 0.5502]], "relaxed_in": "r²SCAN", "starting_structure": "a calculated one from the Alexandria database"}, "values": {"bulk_modulus_GPa": 99.8, "shear_modulus_GPa": 31.2, "young_modulus_GPa": 84.8, "poisson_ratio": 0.36, "elastically_stable": true, "elastic_constants_GPa": {"C11": 147, "C12": 104, "C13": 67.2, "C22": 134, "C23": 53.7, "C33": 173, "C44": 25.8, "C55": 25.7, "C66": 55.1, "C15": -6.3, "C25": 11.7, "C35": -8.2, "C46": 10.2}, "density_g_per_cm3": 6.17, "hydrostatic_bulk_modulus_GPa": 99.2, "bulk_modulus_bounds_GPa": [99.2, 100], "shear_modulus_bounds_GPa": [25.8, 36.6], "universal_anisotropy_index": 2.1, "bulk_over_shear_modulus": 3.2, "young_moduli_along_x_y_z_GPa": [54.6, 49.7, 139], "linear_compressibilities_along_x_y_z_per_TPa": [1.9, 4.59, 3.6], "longitudinal_sound_speed_km_per_s": 4.79, "transverse_sound_speed_km_per_s": 2.25, "mean_sound_speed_km_per_s": 2.53, "debye_temperature_K": 292, "minimum_lattice_thermal_conductivity_W_per_m_K": 0.78}, "ground_state": {"method": "r²SCAN", "program": "dft", "energy_above_hull_meV_per_atom": 16, "magnetic_order": "none"}, "notes_on_the_results": {"notes": ["The crystal is so anisotropic that its polycrystal's shear modulus, and what follows from that, is only a rough guide.", "The remaining notes are on the crystal's structure and ground state.", "The crystal lies 16 meV per atom above another structure of this formula, one built by analogy with a form of Sr₃TeO₆, in space group P-1."]}, "run_times": {"this_property": ["r²SCAN relaxation in a fixed cell for the elastic constants, 9 runs (20 atoms, 60 k-points): from 8 s (1 step) to 33 s (5 steps) on 16 vCPUs, summing to 2.7 min."]}}